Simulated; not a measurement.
{"formula": "Ba4Ti11O26", "space_group": "P1", "property": "large polarons", "method": {"name": "r²SCAN, by Fröhlich's model and Feynman's solution of it, from the band masses, the Born charges and the vibrations at Γ", "program": "dft", "known_error": "In our tests on six simple semiconductors and halides, the electrons' coupling lay within 20% of the value that follows from measurements in five (listed by Devreese, arXiv:cond-mat/0004497) and was half of it in CuCl (whose measured phonon we took from memory), and holes, edges of d or f bands and compounds of Pb, Bi or Po weren't tested."}, "notes": ["Masses are in electron masses, at the polar phonons' energy from each band edge, and α is the Fröhlich coupling. The model leaves out short-range forces, which can trap a carrier whatever its α.", "The remaining notes are on the crystal's structure and ground state.", "In a wide-gap oxide of Ti, V, Nb, Ta, Mo or W, the gap in r²SCAN is typically 0 to 15% below the measured edge of absorption, by our tests."], "caution": "The crystal's structure or ground state is in some doubt; see the notes after the results.", "structure": {"cell": {"a": 7.789, "b": 7.837, "c": 9.935, "alpha": 76.2, "beta": 66.98, "gamma": 75.75}, "sites": [["Ba", "1a", 0, 0, 0], ["Ba", "1a", 0.209, 0.2, 0.4702], ["Ba", "1a", 0.4931, 0.9852, 0.9962], ["Ba", "1a", 0.7141, 0.2058, 0.4574], ["Ti", "1a", 0.1048, 0.3516, 0.1377], ["Ti", "1a", 0.1154, 0.8699, 0.3196], ["Ti", "1a", 0.236, 0.4556, 0.8053], ["Ti", "1a", 0.3656, 0.5852, 0.4659], ["Ti", "1a", 0.4566, 0.7777, 0.6848], ["Ti", "1a", 0.5772, 0.3563, 0.1315], ["Ti", "1a", 0.6135, 0.8746, 0.3278], ["Ti", "1a", 0.7197, 0.4558, 0.8031], ["Ti", "1a", 0.8381, 0.6148, 0.0128], ["Ti", "1a", 0.8631, 0.5858, 0.4669], ["Ti", "1a", 0.9629, 0.7726, 0.6771], ["O", "1a", 0.0705, 0.118, 0.2489], ["O", "1a", 0.0956, 0.5737, 0.9952], ["O", "1a", 0.0962, 0.6366, 0.4788], ["O", "1a", 0.2167, 0.2549, 0.9437], ["O", "1a", 0.2154, 0.8061, 0.1505], ["O", "1a", 0.2335, 0.7109, 0.6659], ["O", "1a", 0.3345, 0.379, 0.6189], ["O", "1a", 0.3398, 0.3243, 0.1497], ["O", "1a", 0.3536, 0.9089, 0.8194], ["O", "1a", 0.3615, 0.8374, 0.3512], ["O", "1a", 0.4626, 0.4457, 0.3235], ["O", "1a", 0.4698, 0.5142, 0.791], ["O", "1a", 0.4959, 0.9585, 0.5196], ["O", "1a", 0.6033, 0.6197, 0.4702], ["O", "1a", 0.6213, 0.1037, 0.2331], ["O", "1a", 0.6118, 0.5734, 0.9952], ["O", "1a", 0.7019, 0.2539, 0.9406], ["O", "1a", 0.7284, 0.7682, 0.1495], ["O", "1a", 0.7326, 0.7105, 0.6682], ["O", "1a", 0.8315, 0.3802, 0.1324], ["O", "1a", 0.8446, 0.3773, 0.6195], ["O", "1a", 0.8567, 0.8306, 0.3556], ["O", "1a", 0.8571, 0.8419, 0.8579], ["O", "1a", 0.9627, 0.5092, 0.8092], ["O", "1a", 0.9794, 0.4521, 0.3226], ["O", "1a", 0.9763, 0.9721, 0.5468]], "relaxed_in": "r²SCAN", "starting_structure": "a calculated one from the Materials Project"}, "values": {"electron_frohlich_coupling": 5.82, "electron_polaron_binding_meV": null, "electron_polaron_mass_m_e": null, "hole_frohlich_coupling": null, "hole_polaron_binding_meV": null, "hole_polaron_mass_m_e": null, "mean_longitudinal_polar_phonon_meV": 76}, "ground_state": {"method": "r²SCAN", "program": "dft", "energy_above_hull_meV_per_atom": 23, "magnetic_order": "none"}, "notes_on_the_results": {"notes": ["ε∞ is 4.89 and ε₀ is 39.3, and 1/ε∞ − 1/ε₀, as a mean over directions, is 0.178. The longitudinal polar modes that screen most lie between 41 and 110 meV.", "Electrons: the conductivity mass is 3.4, and α uses ⟨√m⟩² = 5.7. Summed over the polar modes, α is 5.82, and with a mean phonon of 76 meV the length √(ħ/2mω) is 3.0 Å. The polaron is bound by 490 meV, and its mass is 65. With the band's anisotropy, the coupling adds to the polaron's mass, to first order, as α = 9.66 would in a round band. By direction and band, the masses run from about 1.1 to 76 or more, so one mass stands for them only roughly. The polaron's binding and mass count as no value, since so strongly coupled a carrier may well trap itself and hop, which a large polaron's model doesn't describe. Many carriers would lie further from the edge than the band was followed, so the conductivity mass and the polaron's mass are rough.", "Holes: the conductivity mass is 9.9, and α uses ⟨√m⟩² = 9.9. Summed over the polar modes, α is 7.70, and with a mean phonon of 76 meV the length √(ħ/2mω) is 2.3 Å. The polaron is bound by 696 meV, and its mass is 460. With the band's anisotropy, the coupling adds to the polaron's mass, to first order, as α = 11.03 would in a round band. By direction and band, the masses run from about 1.8 to 44 or more, so one mass stands for them only roughly. The polaron's binding and mass are unsure, since so strongly coupled a carrier may well trap itself and hop, which a large polaron's model doesn't describe. Many carriers would lie further from the edge than the band was followed, so the conductivity mass and the polaron's mass are rough. None of these numbers for the holes counts as a value, since in some directions their band turns back short of the energy at which its mass is fitted, so that the fitted masses jump from one direction to the next, and since in r²SCAN another valley, or a flat stretch of the band, lies within 0.05 eV of their edge, and the model leaves that out.", "Each band within 0.12 eV of an edge is calculated out to 0.4 Å⁻¹ from it, and interpolated smoothly between the calculated directions. The conductivity mass is from the carriers' mean squared speed in those bands, by Boltzmann's weights. Their kT is set to two fifths of the phonons' energy, so that a parabolic band's current would be carried at that energy.", "For the coupling and the range of masses, a band is taken as a parabola in each direction, which understates α and the polaron's mass where it flattens further out. Where it doesn't reach the phonons' energy, the parabola is fitted where it comes nearest to that, and is rough. In the coupling, a split-off band counts by its Boltzmann factor at 300 K, or is left out if it's over 0.04 eV away and flat in some direction. A polaron's mass is the conductivity mass times the factor that Feynman's whole solution gives for the ellipsoid that best fits its band.", "The remaining notes are on the crystal's structure and ground state.", "Learned potentials relaxed some other structures of this formula and put them higher, and DFT didn't calculate them, so one may still be lower."]}, "run_times": {"this_property": ["r²SCAN DFPT Γ-point phonons, permittivity and Born charges with their ground state (41 atoms, 18 k-points, further k-points of its own for the field's response): 5.0 min on 16 vCPUs (AMD EPYC).", "r²SCAN single point with band energies, 5 runs (41 atoms, 18 k-points): from 22 s (bands at 7 k-points) to 4.4 min (bands at 189 k-points) on 16 vCPUs (Intel Xeon), summing to 9.9 min.", "Together these used 4.0 vCPU-hours."]}}